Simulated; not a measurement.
{"property": "formation energy and charge levels of a defect in a 2D semiconductor or insulator", "host": "monolayer MoS₂ (2H)", "formula": "MoS2", "defect": "Ru on a site of Mo beside a vacancy on a site of S", "symbol": "Ru_Mo–v_S", "series": ["Atoms on a site of Mo, beside a vacancy on a site of S, in monolayer MoS₂, with what is put in changing", "Monolayers with Ru on the site of a cation beside a vacancy on the site of an anion, with the host changing"], "method": "Plane-wave PAW DFT in our DFT code, on a free-standing monolayer that repeats only in its plane, with no symmetry and no vibrations. r²SCAN+rVV10 made 70 rough relaxations in a cell of 48 sites at one k-point, from different sites, remade bonds, random moves and net spins, and from the lowest neutral shapes among 120 relaxations in the learned potential PET-MAD and in another. r²SCAN+rVV10 relaxed the lowest few at each charge in the main cell of 108 sites at Γ, and HSE06, which has no dispersion here, relaxed the lowest few of those, and each charge's shape at the next. r²SCAN+rVV10 also tried HSE06's lowest. rev-vdW-DF2 relaxed only r²SCAN+rVV10's lowest, or failing that HSE06's. Each of these three functionals has its own lattice, which is held. Forces were brought under 0.025 eV/Å. The charges from −2 to +2 were tried. The screened hybrid is a single point on HSE06's structure. It is r²SCAN with a share of exact exchange that follows the sheet's calculated screening, from 6% at short range to 100% at long range. Spin–orbit coupling is only in the values that name it, which are single points with any moment along the normal. Each listed charge's lowest state in the main cell was tested by our DFT code's search for lower electronic states. A charged cell is corrected to a lone defect by our own form of the dielectric-slab correction (after Komsa and others, Phys. Rev. X 4, 031044), with r²SCAN+rVV10's static polarisabilities and the far atoms' potentials.", "lab_check_and_known_error": "This kind missed its lab check for levels, sites and ionisation energies, and passed it for the type of doping. The levels were measured by tunnelling in Mo and W dichalcogenides on substrates, while these sheets are free, and are themselves uncertain by 0.1 to 0.35 eV. With spin–orbit shifts added, HSE06's one-electron levels missed 21 measured depths by 0.30 eV on average (14% of the gap, against a mark of 10%), mostly by being shallower, and ordered 87% of clearly different pairs rightly. Its charge transition levels missed 12 by 0.29 eV (15%), the screened hybrid's by 0.27 (14%), and both ordered only 55% rightly. HSE06 had the measured type of doping in 24 of 26 cases, and the site, shape or spin in 10 of 14, some of them measured on thicker crystals, and two hosts' ionisation energies missed by 3% on average. Before doubtful measurements were set aside those were 25 of 29, 10 of 15 and, for three hosts, 6%. No formation energy was checked against a measurement. In r²SCAN+rVV10, and mostly in Mo and W dichalcogenides, a cell about twice as large moved formation energies and levels by 0.02 eV on average (under 1% of the mean energy or gap), though a shallow carrier's can move by 0.2. In that functional VASP repeated 49 formation energies to 0.02 eV on average (0.7% of their mean size), and 99 levels to under 0.01 eV (0.3% of the gap). In 59 cases from across this kind, a search with three times the starts found an HSE06 state that was over 0.1 eV lower (4% of a typical gap) at 10 of 195 charges, by up to 0.85 eV, though at none in a Mo or W dichalcogenide.", "definitions": "A defect counts as named while its guests stay near their sites and no other atom leaves its own by most of a bond. Other defects of the same atoms, such as swaps, weren't searched in full. Charge transition levels are thermodynamic, between the lowest shapes and spins found at each charge, and include the weakly screened energy of charging a sheet in vacuum. Of the band gaps, only the screened hybrid's and G₀W₀'s have that energy too, so a level just beyond another method's edge (a negative depth) can be inside a free sheet's gap. The screened hybrid's depths can be a few tenths of an eV too large, as its gap is mostly wider than G₀W₀'s and lacks spin–orbit coupling. A substrate or a dielectric would narrow the gap, and make donors and acceptors shallower. A carrier spreads over the cell if its mean weight on the outer half of the atoms is over 60% of that on all. A charge that is only such a carrier isn't counted, and a method that doesn't hold a charge has no value for its levels. A defect that is positive at mid-gap acts as a donor, and one that is negative as an acceptor, while a neutral one may still be a deep trap. There two charges are given where a level lies within 0.1 eV, and a neutral defect's spread carrier counts as given up. The screening length is 2π times the in-plane polarisability. One-electron levels are Kohn–Sham eigenvalues above that method's valence band, aligned by the far atoms with no charge correction. They're among the ten bands on either side of the last filled one, less those that spread over the cell. Without spin or spin–orbit coupling each holds two electrons. HSE06's solid reservoirs have r²SCAN+rVV10's cells, which are scaled to its own minimum unless they hold layers, chains or molecules. In a limit that is rich in one of the host's elements, the monolayer sets the other's, and no further compound is considered. A method in which the monolayer is unstable against its elements has no such limits. Heights count from the bent sheet, and nearest atoms are in Å from the defect's middle, with z along the normal. Moments are Hirshfeld's. A small v is a vacancy.", "notes": ["HSE06 suits metals poorly, so its formation energies that rest on metallic Ru are less sure, though the levels don't rest on that. In HSE06, r²SCAN+rVV10 and rev-vdW-DF2 that metal has a cohesion of about 5.3, 6.7 and 7.2 eV an atom.", "Ru_Mo–v_S(0) has opposed moments in HSE06, which favours them, so it may be a broken-symmetry stand-in for the true spin state. Its largest moment is 0.6 μB there, and 0.5 in r²SCAN+rVV10.", "In r²SCAN+rVV10 the level to the charge +2 lies well inside the valence band, and isn't listed.", "In r²SCAN+rVV10 the level to the charge -2 lies well inside the conduction band, and isn't listed."], "host_values": {"lattice_constants_Å": {"HSE06": [3.15], "r²SCAN+rVV10": [3.172], "rev-vdW-DF2": [3.17]}, "bonds_in_HSE06_Å": {"Mo–S": [2.39]}, "band_gap_eV": {"HSE06": 2.22, "screened hybrid": 2.75, "r²SCAN+rVV10": 1.77, "rev-vdW-DF2": 1.73, "r²SCAN+rVV10 with spin–orbit coupling": 1.73, "G₀W₀ from r²SCAN, on HSE06's structure": 2.49}, "valence_band_from_the_vacuum_eV": {"HSE06": -6.38, "screened hybrid": -6.66, "r²SCAN+rVV10": -6.16, "rev-vdW-DF2": -6.16, "r²SCAN+rVV10 with spin–orbit coupling": -6.12}, "static_screening_length_in_r²SCAN+rVV10_Å": 42.2, "formation_energy_eV_per_formula_unit": {"HSE06": -2.92, "r²SCAN+rVV10": -2.78, "rev-vdW-DF2": -2.68}}, "formation_energy_when_neutral_eV": {"from hcp Ru, bcc Mo and α-S": {"HSE06": 4.04, "r²SCAN+rVV10": 4.35, "rev-vdW-DF2": 4.23}, "on the two limits": "They are lower bounds, since a guest's own compounds with the host's elements may form first, which can raise them by several eV.", "Mo-rich, with Ru from hcp Ru": {"HSE06": 2.58, "r²SCAN+rVV10": 2.96, "rev-vdW-DF2": 2.89}, "S-rich, with Ru from hcp Ru": {"HSE06": 1.12, "r²SCAN+rVV10": 1.57, "rev-vdW-DF2": 1.55}}, "energy_to_part_it_into_its_two_neutral_defects_eV": {"HSE06": 1.7, "r²SCAN+rVV10": 1.63, "rev-vdW-DF2": 1.54}, "charge_with_the_Fermi_level_at_mid_gap": {"HSE06": "0", "screened hybrid": "0", "r²SCAN+rVV10": "0", "rev-vdW-DF2": "0"}, "charges_stable_within_the_gap": {"HSE06": [1, 0, -1], "screened hybrid": [1, 0, -1]}, "charge_transition_levels": [{"transition": "(+1/0)", "from_the_vacuum_eV": {"HSE06": -5.98, "screened hybrid": -5.92, "r²SCAN+rVV10": -5.89, "rev-vdW-DF2": -5.94, "r²SCAN+rVV10 with spin–orbit coupling": -5.89}, "above_the_valence_band_eV": {"HSE06": 0.39, "screened hybrid": 0.74, "r²SCAN+rVV10": 0.27, "rev-vdW-DF2": 0.22, "r²SCAN+rVV10 with spin–orbit coupling": 0.23}, "below_the_conduction_band_eV": {"HSE06": 1.83, "screened hybrid": 2.01, "r²SCAN+rVV10": 1.5, "rev-vdW-DF2": 1.5, "r²SCAN+rVV10 with spin–orbit coupling": 1.5}}, {"transition": "(0/-1)", "from_the_vacuum_eV": {"HSE06": -4.51, "screened hybrid": -4.5, "r²SCAN+rVV10": -4.54, "rev-vdW-DF2": -4.54, "r²SCAN+rVV10 with spin–orbit coupling": -4.54}, "above_the_valence_band_eV": {"HSE06": 1.86, "screened hybrid": 2.16, "r²SCAN+rVV10": 1.62, "rev-vdW-DF2": 1.62, "r²SCAN+rVV10 with spin–orbit coupling": 1.58}, "below_the_conduction_band_eV": {"HSE06": 0.36, "screened hybrid": 0.6, "r²SCAN+rVV10": 0.15, "rev-vdW-DF2": 0.11, "r²SCAN+rVV10 with spin–orbit coupling": 0.14}}], "agreement_of_the_methods": "HSE06, r²SCAN+rVV10 and rev-vdW-DF2 agree on the sign of the formation energy from the elements, and span 0.31 eV, or 7% of the largest. HSE06, screened hybrid, r²SCAN+rVV10 and rev-vdW-DF2 agree on its charge at mid-gap. From the vacuum, the 4 functionals' (+1/0) levels span 0.09 eV, or 4% of HSE06's gap. From the vacuum, the 4 functionals' (0/-1) levels span 0.04 eV, or 2% of HSE06's gap.", "states": [{"charge": 1, "method": "HSE06", "net_spin_μB": 1, "structure": "One Ru lies 0.14 Å along the normal and 0.06 Å sideways from a site of Mo, with 5 S at 2.32 (×3) and 2.34 (×2) Å and 6 Mo at 3.08 (×2), 3.13 (×2) and 3.19 (×2) Å. A site of S is empty, and around it Mo–Mo is 3.06 Å, against 3.15 Å in the perfect sheet. The two sites are 2.39 Å apart.", "largest_moments_μB": ["Mo 0.37", "Mo 0.36", "Ru 0.11"], "Bader_charges_e": ["Ru +0.41"], "one_electron_levels_in_the_gap_eV": {"HSE06": ["0.08: up, filled, 56% on Mo, 34% on S, 10% on Ru", "1.23: up, empty, 58% on Mo, 31% on S, 11% on Ru", "1.98: up, empty, 64% on Mo, 23% on S, 13% on Ru", "1.14: down, empty, 61% on Mo, 27% on S, 12% on Ru", "1.72: down, empty, 52% on Mo, 34% on S, 14% on Ru", "2.02: down, empty, 67% on Mo, 22% on S, 12% on Ru"], "r²SCAN+rVV10 with spin–orbit coupling": ["0.10: filled", "0.66: empty", "0.81: empty", "1.15: empty", "1.46: empty", "1.51: empty", "1.64: empty", "1.70: empty"]}, "charge_correction_eV": 0.75, "nearest_atoms": ["Ru 0.00 -0.94 -0.20", "S 1.50 -1.70 1.44", "S -1.50 -1.70 1.44", "S 0.00 0.90 -1.59", "S -1.60 -1.80 -1.64", "S 1.60 -1.80 -1.64", "Mo -1.53 1.85 -0.08", "Mo 1.53 1.85 -0.08", "S -3.06 0.94 1.50", "S 3.07 0.94 1.50", "S -1.53 3.61 1.51", "S 1.53 3.61 1.51", "Mo -1.57 -3.58 -0.06", "Mo 1.57 -3.58 -0.06", "Mo -3.12 -0.87 -0.05", "Mo 3.13 -0.87 -0.05"]}, {"charge": 0, "method": "HSE06", "net_spin_μB": 0, "structure": "One Ru lies 0.15 Å along the normal and 0.09 Å sideways from a site of Mo, with 5 S at 2.31 (×3) and 2.34 (×2) Å and 6 Mo at 3.05 (×2), 3.15 (×2) and 3.22 (×2) Å. A site of S is empty, and around it Mo–Mo is 3.05 Å, against 3.15 Å in the perfect sheet. The two sites are 2.39 Å apart.", "largest_moments_μB": ["Mo -0.61", "Mo 0.61"], "Bader_charges_e": ["Ru +0.42"], "one_electron_levels_in_the_gap_eV": {"HSE06": ["0.34: up, filled, 57% on Mo, 31% on S, 12% on Ru", "1.89: up, empty, 53% on Mo, 32% on S, 15% on Ru", "0.34: down, filled, 57% on Mo, 31% on S, 12% on Ru", "1.89: down, empty, 53% on Mo, 32% on S, 15% on Ru"], "r²SCAN+rVV10 with spin–orbit coupling": ["0.47 (×2): filled", "1.33 (×2): empty", "1.61 (×2): empty"]}, "nearest_atoms": ["Ru 0.00 -0.96 -0.22", "S 1.51 -1.68 1.43", "S -1.51 -1.68 1.42", "S 1.62 -1.79 -1.64", "S -1.62 -1.79 -1.64", "S 0.00 0.89 -1.61", "Mo 1.53 1.87 -0.12", "Mo -1.53 1.87 -0.12", "Mo -1.58 -3.57 -0.06", "Mo 1.58 -3.57 -0.06", "S 3.06 0.96 1.48", "S -3.06 0.96 1.48", "S -1.52 3.62 1.50", "S 1.52 3.62 1.50", "Mo 3.14 -0.86 -0.06", "Mo -3.14 -0.86 -0.06"], "next_states_found": [{"higher_by_eV": {"HSE06": 0.17}, "net_spin_μB": 2, "structure": "One Ru lies 0.14 Å along the normal and 0.08 Å sideways from a site of Mo, with 5 S at 2.32 (×3) and 2.35 (×2) Å and 6 Mo at 3.06 (×2), 3.16 (×2) and 3.21 (×2) Å. A site of S is empty, and around it Mo–Mo is 3.15 Å, against 3.15 Å in the perfect sheet. The two sites are 2.39 Å apart."}]}, {"charge": -1, "method": "HSE06", "net_spin_μB": 1, "structure": "One Ru lies 0.15 Å along the normal and 0.19 Å sideways from a site of Mo, with 5 S at 2.29, 2.31 (×2), 2.33 and 2.37 Å and 6 Mo at 2.98, 3.04 (×2), 3.18, 3.30 and 3.34 Å. A site of S is empty, and around it Mo–Mo is 3.10 Å, against 3.15 Å in the perfect sheet. The two sites are 2.39 Å apart.", "largest_moments_μB": ["Mo 0.66", "Ru 0.24", "Mo 0.11", "Mo -0.10", "S 0.05"], "Bader_charges_e": ["Ru +0.43"], "one_electron_levels_in_the_gap_eV": {"HSE06": ["0.50: up, filled, 57% on Mo, 30% on S, 14% on Ru", "1.11: up, filled, 53% on Mo, 33% on S, 14% on Ru", "0.01: down, filled, 55% on Mo, 40% on S, 5% on Ru", "0.08: down, filled, 54% on Mo, 32% on S, 15% on Ru", "0.81: down, filled, 59% on Mo, 29% on S, 12% on Ru", "2.20: down, empty, 61% on Mo, 29% on S, 10% on Ru"], "r²SCAN+rVV10 with spin–orbit coupling": ["0.08: filled", "0.65: filled", "0.91: filled", "1.13: filled", "1.64: empty"]}, "charge_correction_eV": 0.76, "nearest_atoms": ["Ru -0.06 -0.98 -0.22", "S 1.57 -1.58 1.40", "S -1.62 -1.81 -1.68", "S -1.50 -1.69 1.45", "S 0.08 0.88 -1.60", "S 1.65 -1.71 -1.62", "Mo -1.46 1.87 -0.13", "Mo 1.64 1.85 -0.14", "Mo -1.55 -3.55 -0.06", "S 1.60 3.60 1.48", "Mo -3.10 -0.86 -0.07", "S -1.45 3.62 1.49", "Mo 1.63 -3.51 -0.05", "S -2.99 0.97 1.47", "S 3.16 1.00 1.49", "Mo 3.27 -0.79 -0.07"]}], "lowest_neutral_shapes_of_the_search": [{"method": "r²SCAN+rVV10, roughly, in the small cell", "above_the_lowest_eV": 0.0, "net_spin_μB": 0, "structure": "One Ru lies 0.14 Å along the normal and 0.10 Å sideways from a site of Mo, with 5 S at 2.32 (×3) and 2.36 (×2) Å and 6 Mo at 3.08 (×2), 3.17 (×2) and 3.25 (×2) Å. A site of S is empty, and around it Mo–Mo is 3.05 Å, against 3.17 Å in the perfect sheet. The two sites are 2.40 Å apart."}, {"method": "r²SCAN+rVV10, roughly, in the small cell", "above_the_lowest_eV": 1.77, "net_spin_μB": 0, "structure": "One S lies 1.35 Å from the sheet's middle plane, in a hollow, with 1 Ru at 2.34 Å and 2 Mo at 2.52 Å. One Ru lies 0.21 Å along the normal and 0.41 Å sideways from a site of Mo, with 5 S at 2.26, 2.29 and 2.35 (×3) Å and 4 Mo at 2.87 (×2) and 3.12 (×2) Å. A site of S is empty, and around it Mo–Mo is 3.29 Å, against 3.17 Å in the perfect sheet. A site of S is empty, and around it Mo–Mo is 3.29 Å, against 3.17 Å in the perfect sheet."}], "run_times": ["r²SCAN+rVV10 single point in our DFT code (48 atoms): 16 s on 4 vCPUs (AMD EPYC).", "r²SCAN+rVV10 rough relaxations of the search, up to eight in turn, in our DFT code, 16 runs (47 atoms): 50 to 2,192 s each on 4 vCPUs (AMD EPYC, Intel Xeon).", "relaxations with a learned potential, and not DFT (47 atoms): 8 s on one shared H100.", "relaxations with the learned potential PET-MAD, and not DFT (47 atoms): 130 s on 16 vCPUs (AMD EPYC).", "r²SCAN+rVV10 single point in our DFT code, 5 runs (107 to 108 atoms): 25 to 155 s each on 16 vCPUs (AMD EPYC, Intel Xeon).", "r²SCAN+rVV10 relaxation in our DFT code, 8 runs (107 atoms): 112 to 324 s each on 16 vCPUs (AMD EPYC, Intel Xeon).", "HSE06 single point in our DFT code (108 atoms): 13 s on one H200.", "HSE06 relaxation in our DFT code, 7 runs (107 atoms): 13 to 24 s each on one H100.", "HSE06 search for a lower electronic state in our DFT code, 3 runs (107 atoms): 33 to 38 s each on one H100.", "r²SCAN+rVV10 search for a lower electronic state in our DFT code, 3 runs (107 atoms): 293 to 474 s each on 16 vCPUs (AMD EPYC, Intel Xeon).", "screened hybrid single point in our DFT code (108 atoms): 22 s on one H200.", "screened hybrid single point with a search for a lower electronic state in our DFT code, 3 runs (107 atoms): 72 to 89 s each on one H100.", "rev-vdW-DF2 single point in our DFT code (108 atoms): 21 s on 16 vCPUs (AMD EPYC).", "rev-vdW-DF2 relaxation with a search for a lower electronic state in our DFT code, 3 runs (107 atoms): 191 to 255 s each on 16 vCPUs (AMD EPYC, AMD EPYC 9755, Intel Xeon).", "r²SCAN+rVV10 spin–orbit single point in our DFT code (108 atoms): 10 s on one H200.", "r²SCAN+rVV10 spin–orbit single point with a search for a lower electronic state in our DFT code, 3 runs (107 atoms): 33 to 41 s each on one H100."]}